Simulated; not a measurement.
{"series": "infrared bands: on Si(100)-(2×1), with one OH and one H on each dimer, and every OH on the same side of the row: HfL₄ binds at O–H and loses L as HL", "what_changes": "the ligand L", "about": "These values are gathered from the members' own records, and the series may have further members that aren't given here. A pair of members is compared in the methods that have both. The methods disagree on it if two put it in opposite orders, each by more than any stated margin, and it's otherwise too close to tell if one is within that margin. Signs are counted likewise. A percentage is null where the mean size is within the margin. Agreement between methods doesn't show that they're right.", "quantities": [{"quantity": "the harmonic wavenumber of the highest heavy-atom stretch of O on A and M, after the step, in cm⁻¹", "methods_and_checks": ["Plane-wave PAW DFT on slabs in VASP 6.6.1, with each method's force constants at its own minimum, for the atoms around the named group alone. In the quantity's name, M stands for an added group's central atom, A for one of the face's own atoms other than C, N, O or a chalcogen, and Hal for a halogen. A mean is over r²SCAN+rVV10's modes of that motion, by our code's assignment, whatever their phase or intensity, so neither it nor a highest mode need be where a member's band peaks. The other methods' modes are matched to those. Anharmonicity, which these values lack, lowers a stretch of H by about 4%, or more if it's hydrogen-bonded. Against 31 measured bands of groups on semiconductors, r²SCAN+rVV10's wavenumbers (with anharmonicity for stretches of H, and otherwise harmonic) are a median 0.6% off, or 12 cm⁻¹, with 12 too high. 30 are within 6%, and the worst is 7% off. Of 23 differences of 20 cm⁻¹ or more between like bands, 23 have the right sign, and their median error is 30%. That passed our marks, which were a median of 2.5%, nine in ten within 6%, four signs in five, and differences to 50%."], "members": [{"member": "Cl", "note": "Here it's the highest heavy-atom stretch of O on Hf and Si.", "r²SCAN+rVV10": 961.0, "rev-vdW-DF2": 926.0, "PBEsol": 932.0}, {"member": "NEtMe", "note": "Here it's the highest heavy-atom stretch of O on Hf and Si.", "r²SCAN+rVV10": 965.0, "rev-vdW-DF2": 927.0, "PBEsol": 937.0}], "agreement": {"margin": 10.0, "all methods": {"on_each_member's_sign": {"agree": 2, "disagree": 0}, "on_each_pair's_order": {"agree": 0, "disagree": 0, "too_close_to_tell": 1}}, "rev-vdW-DF2 against r²SCAN+rVV10": {"on_each_member's_sign": {"agree": 2, "disagree": 0}, "on_each_pair's_order": {"agree": 0, "disagree": 0, "too_close_to_tell": 1}, "mean_difference": -36.5, "mean_absolute_difference_as_percent_of_the_mean_size": 3.8, "mean_absolute_difference_in_changes_between_members_as_percent_of_their_mean_size": null}, "PBEsol against r²SCAN+rVV10": {"on_each_member's_sign": {"agree": 2, "disagree": 0}, "on_each_pair's_order": {"agree": 0, "disagree": 0, "too_close_to_tell": 1}, "mean_difference": -28.5, "mean_absolute_difference_as_percent_of_the_mean_size": 3.0, "mean_absolute_difference_in_changes_between_members_as_percent_of_their_mean_size": null}}}]}